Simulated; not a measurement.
{"formula": "LaCuTeS", "space_group": "P2_1/c", "property": "band gap", "method": {"name": "HSE06, without phonons or spin–orbit coupling, but for the values that name the coupling", "program": "dft", "known_error": "In our tests on 80 compounds of Cu or Ag, HSE06 missed the measured gap by 0.35 eV on average, and was usually too narrow."}, "notes": ["The change that spin–orbit coupling makes to the gap is from HSE06 made self-consistent with it."], "values": {"band_gap_eV": 1.06, "gap_type": "direct", "valence_top_at": "Γ", "conduction_bottom_at": "Γ", "least_direct_gap_eV": 1.06, "band_gap_with_spin_orbit_eV": 0.87, "least_direct_gap_with_spin_orbit_eV": 0.87}, "structure": {"cell": {"a": 6.514, "b": 7.792, "c": 7.512, "beta": 94.69}, "sites": [["La", "4e", 0.1428, 0.0292, 0.2765], ["Cu", "4e", 0.4289, 0.6541, 0.4564], ["Te", "4e", 0.3805, 0.1088, 0.7228], ["S", "4e", 0.0948, 0.7277, 0.4999]], "relaxed_in": "r²SCAN", "starting_structure": "a measured one from the Crystallography Open Database"}, "ground_state": {"method": "r²SCAN", "program": "dft", "energy_above_hull_meV_per_atom": 0, "band_gap_eV": 0.68, "band_gap_with_spin_orbit_eV": 0.54, "magnetic_order": "none"}, "run_times": {"this_property": ["HSE06 single point (16 atoms, 48 k-points): 30 s on 32 vCPUs (AMD EPYC).", "HSE06 single point (16 atoms, 12 k-points): 10 s on 16 vCPUs (AMD EPYC).", "HSE06 single point (16 atoms, 48 k-points): 2.9 min on 32 vCPUs (AMD EPYC).", "HSE06+SOC single point (16 atoms, 12 k-points): 1.7 min on 16 vCPUs (AMD EPYC).", "Together these used 2.3 vCPU-hours."]}}